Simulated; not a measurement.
{"formula": "AgMnPtO6", "space_group": "C2/c", "property": "electric field gradients and quadrupole couplings", "method": {"name": "r²SCAN", "program": "dft", "known_error": "In our tests on 74 crystals, none a known magnet or with a U, 83 quadrupole couplings lay typically 10% from the measured ones, but small ones can be far off, and in four salts with nearly degenerate d orbitals Fe's Mössbauer splittings were mostly 1.6 to 3 times too large."}, "notes": ["The gradients are for atoms at rest. Vzz is the tensor's principal value of largest size. A coupling is the size of eQVzz/h, for the isotope's tabulated quadrupole moment Q (Stone, IAEA, INDC(NDS)-0833, 2021). A site's number counts its element's sites in the structure's order.", "Spin–orbit coupling is left out, which can move the gradients at and beside Pt. In our tests it moved some heavy elements' by next to nothing, and Bi's in Bi₂Se₃ by over half.", "The gradients are those of the magnetic state, whose order, uneven filling of the orbitals or slight distortion can give a site a gradient or an asymmetry that the structure's symmetry forbids. Where it makes a site's atoms differ, the largest is given. An NQR line leaves out the hyperfine field of that order, which would split it.", "The remaining notes are on the crystal's structure and ground state.", "Without a U, r²SCAN can turn an insulating oxide or halide with moments into a metal.", "r²SCAN can give a metal moments that are too large, or that the real one lacks, and can choose the wrong order."], "caution": "Some of these results are doubtful; see the notes after them.", "structure": {"cell": {"a": 5.141, "b": 8.581, "c": 9.105, "beta": 95.93}, "sites": [["Ag", "4a", 0, 0, 0], ["Mn", "4e", 0, 0.336, 0.25], ["Pt", "4e", 0, 0.668, 0.25], ["O", "8f", 0.1135, 0.4941, 0.137], ["O", "8f", 0.1596, 0.1848, 0.1333], ["O", "8f", 0.1768, 0.179, 0.6322]], "relaxed_in": "r²SCAN", "starting_structure": "a calculated one from the Alexandria database"}, "values": {"sites": {"Ag": {"Vzz_1e21_V_per_m2": -11.5, "asymmetry": 0.4}, "Mn": {"Vzz_1e21_V_per_m2": 1.18, "asymmetry": 0.11, "Vzz_axis": "towards a neighbouring O", "isotope": "55Mn", "quadrupole_coupling_size_MHz": 9.43, "highest_NQR_line_MHz": 2.82}, "Pt": {"Vzz_1e21_V_per_m2": null}, "O1": {"Vzz_1e21_V_per_m2": 7.74, "asymmetry": 0.86, "isotope": "17O", "quadrupole_coupling_size_MHz": 4.79, "highest_NQR_line_MHz": 1.3}, "O2": {"Vzz_1e21_V_per_m2": -11.4, "asymmetry": 0.66, "isotope": "17O", "quadrupole_coupling_size_MHz": 7.03, "highest_NQR_line_MHz": 1.97}, "O3": {"Vzz_1e21_V_per_m2": -11.5, "asymmetry": 0.68, "isotope": "17O", "quadrupole_coupling_size_MHz": 7.12, "highest_NQR_line_MHz": 1.99}}}, "ground_state": {"method": "r²SCAN", "program": "dft", "energy_above_hull_meV_per_atom": 125, "magnetic_order": "antiferromagnetic"}, "notes_on_the_results": {"notes": ["In 10²¹ V/m², Vzz comes out as −7.49 (asymmetry 0.20) at Pt. That isn't given as a value, since it's what is left of large parts that cancel, on which our codes have disagreed.", "By Löwdin's projections, Mn's d orbitals hold 5.03 electrons, and dxy + dx²−y² − (dxz + dyz)/2 − dz² is +0.02, with z along the axis of Vzz. These counts move charge from anions to cations, so they compare only between sites with like neighbours, and to about 0.03 electron. A positive imbalance makes Vzz more positive, but uneven p orbitals, which aren't counted, often outweigh it.", "At Ag, O1, O2 and O3, a coarser mesh of k-points may change the gradient by up to a quarter, or by 0.04 × 10²¹ V/m² where it is small.", "Where the asymmetry is near 1, Vzz's sign and axis say little.", "The remaining notes are on the crystal's structure and ground state.", "The crystal's relaxation began in space group P-31c with 18 atoms in the primitive cell, and didn't keep that symmetry.", "Against the structure on which the magnetic orders were first compared, the lowest one's relaxation strains the crystal by up to 6.4% and shifts atoms by up to 0.10 Å."]}, "run_times": {"this_property": ["r²SCAN single point with electric field gradients, 2 runs (36 atoms, spin-polarised): 56 s (144 k-points) and 81 s (270 k-points) on 16 vCPUs (AMD EPYC).", "r²SCAN single point (36 atoms, 300 k-points, spin-polarised): 1.8 min on 16 vCPUs (AMD EPYC).", "Together these used 65 vCPU-minutes."]}}